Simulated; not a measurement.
{"formula": "CaZn(SO4)2", "space_group": "C2/m", "property": "Seebeck coefficient against doping and temperature", "of": {"carriers": "electrons"}, "method": {"name": "Boltzmann equation at a constant relaxation time, on r²SCAN's bands with spin–orbit coupling", "program": "The DFT code and BoltzTraP2 26.3.1", "known_error": "In our only tests with gaps over 1 eV in r²SCAN, on three oxides and TiCoSb, whose gaps reach 2.2 eV, it fell short of all 14 measured coefficients, typically by a third."}, "notes": ["BoltzTraP2 interpolated the bands from 293 k-points that symmetry leaves distinct, and misses further points near the edges by about 2 meV.", "Each mass is that of one parabolic band with as many electrons and the same conductivity or Seebeck coefficient.", "The values without an axis are for grains of all orientations side by side. In so low a symmetry the axes are the conductivity's principal ones, which are found anew at each doping and temperature.", "While one sign of carrier conducts, the coefficient depends on how the relaxation time changes with energy, and not on its length. The second set of values has scattering in proportion to the density of states, which in doped crystals missed measurements by more, nearly always falling short, and sometimes had the wrong sign.", "The highest power factor is sought among the dopings of 10¹⁷ to 10²¹ per cm³ that give the coefficient the carriers' own sign, and leave the Fermi level within 0.5 eV of the gap.", "Doping only moves the Fermi level in the static crystal's bands, which is crude at 10²¹ per cm³. Phonon drag and polarons are left out, and whether the crystal can be so doped or so heated isn't calculated.", "The remaining notes are on the crystal's structure and ground state.", "The gap in r²SCAN is typically 20 to 30% too narrow, by our tests."], "caution": "Some of these results are doubtful; see the notes after them.", "values": {"net_doping_per_cm3": [1e+18, 1e+19, 1e+20, 1e+21], "seebeck_coefficient_microvolt_per_K": {"300 K": [-416, -225, -75, null], "600 K": [-507, -311, -134, null], "900 K": [-561, -364, -178, null]}, "seebeck_coefficient_with_scattering_by_density_of_states_microvolt_per_K": {"300 K": [-366, -180, -47, null], "600 K": [-456, -261, -92, null], "900 K": [-506, -310, -128, null]}, "seebeck_coefficient_by_axis_microvolt_per_K": {"best conducting": {"300 K": [-417, -226, -77, null], "600 K": [-510, -314, -138, null], "900 K": [-567, -370, -186, null]}, "second": {"300 K": [-416, -224, -74, null], "600 K": [-506, -310, -133, null], "900 K": [-558, -361, -175, null]}, "third": {"300 K": [-416, -224, -74, null], "600 K": [-505, -308, -131, null], "900 K": [-555, -358, -170, null]}}, "conductivity_over_relaxation_time_1e18_per_ohm_m_s": {"300 K": [0.05, 0.5, 4.8, null], "600 K": [0.048, 0.48, 4.6, null], "900 K": [0.046, 0.46, 4.4, null]}, "conductivity_over_relaxation_time_by_axis_1e18_per_ohm_m_s": {"best conducting": {"300 K": [0.06, 0.59, 5.7, null], "600 K": [0.058, 0.58, 5.6, null], "900 K": [0.056, 0.56, 5.5, null]}, "second": {"300 K": [0.048, 0.47, 4.5, null], "600 K": [0.045, 0.45, 4.3, null], "900 K": [0.043, 0.43, 4.1, null]}, "third": {"300 K": [0.044, 0.44, 4.1, null], "600 K": [0.042, 0.41, 3.9, null], "900 K": [0.039, 0.39, 3.7, null]}}, "fermi_level_above_the_conduction_band_bottom_eV": {"300 K": [-0.06, 0.01, 0.13, null], "600 K": [-0.17, -0.05, 0.12, null], "900 K": [-0.31, -0.13, 0.09, null]}, "conductivity_mass_in_electron_masses": {"300 K": [0.56, 0.56, 0.59, null], "600 K": [0.58, 0.58, 0.61, null], "900 K": [0.61, 0.61, 0.64, null]}, "seebeck_mass_in_electron_masses": {"300 K": [0.55, 0.55, 0.56, null], "600 K": [0.56, 0.56, 0.56, null], "900 K": [0.56, 0.56, 0.57, null]}, "highest_power_factor_over_relaxation_time_1e10_W_per_m_K2_s": {"300 K": 3.1, "600 K": 8.3, "900 K": 15}, "doping_at_that_power_factor_per_cm3": {"300 K": 4e+19, "600 K": 1e+20, "900 K": 2e+20}, "seebeck_coefficient_at_that_power_factor_microvolt_per_K": {"300 K": -130, "600 K": -137, "900 K": -143}, "gap_of_these_bands_eV": 5.78}, "structure": {"cell": {"a": 7.987, "b": 5.249, "c": 7.062, "beta": 92.79}, "sites": [["Ca", "2a", 0, 0, 0], ["Zn", "2c", 0, 0, 0.5], ["S", "4i", 0.3626, 0, 0.7288], ["O", "4i", 0.2468, 0, 0.5628], ["O", "4i", 0.2806, 0, 0.9106], ["O", "8j", 0.0287, 0.2682, 0.276]], "relaxed_in": "r²SCAN", "starting_structure": "a calculated one, made by putting other elements into a structure from the Materials Project or the Crystallography Open Database and relaxing it with the learned potential PET-OMat"}, "ground_state": {"method": "r²SCAN", "program": "dft", "energy_above_hull_meV_per_atom": 16, "magnetic_order": "none"}, "notes_on_the_results": {"notes": ["The bands have a gap of 5.78 eV, against a gap of 5.78 eV without spin–orbit coupling.", "Within 0.3 eV of their bottom, the conduction bands have minima at Γ (one valley).", "A null Seebeck coefficient at one doping is where the Fermi level would lie over 0.5 eV beyond the gap, which wasn't calculated."]}, "run_times": {"this_property": ["r²SCAN+SOC single point with band energies, 3 runs (12 atoms, 60 k-points): from 18 s (bands at 209 k-points) to 25 s (bands at 82 k-points) on 16 vCPUs, summing to 61 s.", "BoltzTraP2, band interpolation and Boltzmann transport (12 atoms, 7 bands, 293 irreducible k-points): 5 s on 4 vCPUs (AMD EPYC).", "BoltzTraP2, band interpolation and search for valleys (12 atoms, 7 bands, 293 irreducible k-points): 3 s on 4 vCPUs (AMD EPYC).", "Together these used 17 vCPU-minutes."]}}